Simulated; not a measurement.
{"material": "amorphous ZnSnO₃", "defect": "Zr in place of Sn", "method": "These results are calculated by density functional theory, in the hybrid HSE06 unless a key names another functional. The film is modelled by 6 periodic cells, with no surface, which were chosen from 8 for a low energy and a wide gap. First the learned potential PET-MAD-S 1.6 quenched them from the melt at about 60 K/ps, with springs to keep hot anions from pairing. r²SCAN then aged each by keeping whichever of over 100 local disturbances lowered it, and r²SCAN+rVV10 relaxed it to zero stress. Plain r²SCAN then relaxed its atoms once more. Each site is a random Sn atom of a cell. The film only relaxes about the defect, and isn't melted or annealed with it, so an impurity that was there during growth may be bonded otherwise. Our plane-wave PAW DFT code relaxed each charge at fixed volume and spin, first in r²SCAN (500 eV) from distorted starts and from the neighbouring charges' structures, and then in HSE06 (450 eV) from the best of those, at the k-point (¼, ¼, ¼), with Γ too for the band edges. Spin–orbit coupling and zero-point motion are left out. Charged cells have Kumagai and Oba's correction, and vertical levels that of Gake et al., both in our own code, with the film's dielectric constants from perturbation theory in r²SCAN, at Γ in one to three of its cells.", "known_error": "In our tests, mostly on vacancies, H and main-group guests in oxides and nitrides, a site's thermodynamic level in HSE06 moved by 0.05 eV in VASP at the same structures (root mean square), by 0.2 in a cell four times as large, and by 0.2 with 60% more starts, which moved a mean of six sites by 0.1. Most hardly moved, and a few by 1 eV or more. Those starts moved HSE06's vertical levels by 0.4 eV, and formation energies in both HSE06 and r²SCAN by 0.2, apart from two sites in Si₃N₄. Where we compared them, HSE06's gaps of such cells lay from about 1.5 eV under measured ones (SiO₂ and AlN) to about 1 over (Nb₂O₅), so whether a level near an edge is in a real film's gap isn't settled.", "check_against_measurements": "In HSE06, eleven vertical levels in amorphous oxides were 0.9 eV from measured absorption, photoemission and detrapping energies (root mean square), which misses our bar of 0.6, though an absorption also has the attraction that these leave out. The error in a change was 1.2 eV, against 2.1 for predicting none. HSE06's thermodynamic levels in two silicate glasses failed against redox potentials in melts: under 80% of pairs were in order, and changes were worse than predicting none. A melt compensates each charge and these cells don't, and the errors follow the defect's charge, by about 1 eV for each unit.", "definitions": "A level is the Fermi level at which two relaxed charges are equal in energy, whatever barrier lies between them. A vertical level keeps the atoms of its first charge, and has no attraction between electron and hole. Each method's edges are its own highest filled and lowest empty levels of the same cell with nothing added. They can be tail states, and they and the film's own traps can lie on the miscoordinated atoms that a fast quench leaves. U is the level at which a charge gains an electron less that at which it loses one. It is given only at sites where every carrier is on or beside the defect, and the spin on the Zr changes in both steps with no bond between anions made or broken, so its mean needn't be the difference of the mean levels. A carrier counts as spread if under about half of it lies in a sphere of 15 atoms' volume. So small a cell can't hold a shallow, hydrogen-like state. A state with no unpaired electron is spin-restricted. Each method has its own state of each charge, which is the lowest that it found, except that one with a spread carrier has to be 0.7 eV lower to count, and one with a carrier trapped elsewhere 0.5 eV. Charges that weren't tried can be lower, as the film itself can trap further carriers. A bond is any contact within 0.45 Å of the covalent radii's sum that no third atom bridges at over 80°. Formation energies have the Fermi level at the method's own valence edge, and exchange atoms with ω-Zr and grey Sn. They leave out what the glass itself gained, where undoing the defect shows a gain. If the Zr held all the change, its formal valence would be the charge plus 4. An atom's spin or share is that in its Voronoi cell.", "charges_tried": ["+1", "0", "−1"], "site": "3 of 6", "place_angstrom": [3.76, 4.58, 8.67], "bonds_of_the_Sn_that_was_there_in_r2scan": "O at 1.98, O at 2.03, O at 2.03, O at 2.08, O at 2.18, O at 2.20 Å", "the_host_cells_atoms_by_number_of_bonds_in_r2scan": {"O": {"2": 1, "3": 41, "4": 21}, "Sn": {"5": 8, "6": 13}, "Zn": {"3": 1, "4": 14, "5": 4, "6": 2}}, "structure_before_relaxing_made_from_the_r2scan_host": {"lattice_angstrom": [[10.747, 0.144, -0.182], [0.147, 10.526, 0.049], [-0.184, 0.046, 11.18]], "positions_angstrom": {"O1": [6.82, 2.32, 3.03], "O2": [4.35, 3.52, 1.99], "O3": [1.56, 0.94, 6.04], "O4": [7.08, 4.97, 2.16], "O5": [7.14, 5.18, 10.19], "O6": [6.42, 7.55, 11.11], "O7": [0.71, 6.9, 3.34], "O8": [3.23, 8.12, 7.2], "O9": [0.74, 7.63, 8.94], "O10": [10.51, 2.65, 7.23], "O11": [6.97, 9.9, 4.93], "O12": [10.38, 9.88, 4.13], "O13": [8.14, 3.71, 7.45], "O14": [9.22, 7.09, 1.08], "O15": [3.57, 2.72, 4.44], "O16": [8.65, 7.45, 4.79], "O17": [3.98, 8.42, 2.37], "O18": [5.56, 3.56, 8.51], "O19": [9.0, 10.28, 1.5], "O20": [3.34, 8.8, 10.35], "O21": [5.9, 2.5, 5.88], "O22": [1.92, 6.29, 5.55], "O23": [2.6, 9.15, 4.46], "O24": [1.3, 2.21, 9.91], "O25": [6.49, 4.95, 4.73], "O26": [5.84, 9.94, 0.78], "O27": [9.66, 2.1, 3.39], "O28": [3.05, 2.8, 7.58], "O29": [10.32, 4.84, 9.75], "O30": [8.89, 2.28, 9.84], "O31": [3.14, 5.52, 3.11], "O32": [10.57, 8.87, 6.55], "O33": [1.15, 9.35, 1.92], "O34": [1.94, 5.27, 8.32], "O35": [4.54, 6.24, 0.67], "O36": [6.33, 1.92, 11.17], "O37": [4.6, 0.31, 3.54], "O38": [4.3, 4.94, 6.59], "O39": [1.01, 3.81, 4.9], "O40": [1.94, 10.29, 8.63], "O41": [1.55, 3.63, 1.38], "O42": [9.92, 10.72, 8.69], "O43": [3.38, 4.0, 10.57], "O44": [7.91, 9.71, 10.26], "O45": [10.13, 5.88, 6.5], "O46": [10.47, 9.08, 10.67], "O47": [4.6, 10.59, 6.8], "O48": [6.67, 6.29, 7.18], "O49": [10.79, 1.36, 0.62], "O50": [6.79, 7.93, 2.67], "O51": [8.1, 8.82, 7.16], "O52": [8.65, 0.95, 5.89], "O53": [4.24, 0.82, 9.42], "O54": [1.63, 6.42, 0.53], "O55": [9.17, 5.02, 3.72], "O56": [5.76, 8.98, 8.79], "O57": [9.34, 3.94, 0.85], "O58": [4.66, 6.38, 8.94], "O59": [1.47, 1.1, 3.34], "O60": [4.83, 7.46, 4.8], "O61": [6.83, 0.99, 8.24], "O62": [3.39, 1.13, 1.27], "O63": [8.62, 7.1, 9.06], "Sn64": [8.69, 1.75, 7.75], "Sn65": [4.8, 8.21, 0.55], "Sn66": [8.45, 3.46, 2.54], "Sn67": [10.47, 0.45, 2.45], "Sn68": [0.3, 7.62, 1.49], "Sn69": [7.52, 6.29, 3.62], "Sn70": [10.86, 5.73, 4.62], "Sn71": [1.47, 1.63, 7.98], "Sn72": [6.08, 0.25, 10.08], "Sn73": [10.66, 3.22, 10.93], "Sn74": [2.84, 7.24, 4.0], "Sn75": [9.73, 8.71, 8.5], "Sn76": [3.09, 5.03, 1.15], "Sn77": [2.69, 2.49, 2.64], "Sn78": [3.8, 9.54, 8.42], "Sn79": [9.28, 0.36, 10.7], "Sn80": [6.56, 6.97, 9.16], "Sn81": [8.96, 9.43, 5.39], "Sn82": [5.5, 9.03, 3.79], "Sn83": [6.33, 4.29, 6.68], "Zn84": [6.49, 9.94, 7.06], "Zn85": [1.63, 7.0, 7.34], "Zn86": [8.45, 6.78, 6.69], "Zn87": [1.22, 9.57, 5.7], "Zn88": [3.29, 12.52, 10.73], "Zn89": [3.48, 0.83, 5.2], "Zn90": [1.49, 9.11, 10.17], "Zn91": [2.88, 10.1, 2.59], "Zn92": [0.2, 2.08, 5.11], "Zn93": [7.9, 8.67, 1.0], "Zn94": [4.91, 1.86, 7.58], "Zn95": [9.08, 5.74, -0.34], "Zn96": [4.62, 6.89, 6.7], "Zn97": [2.78, 4.05, 5.71], "Zn98": [1.08, 5.97, 9.87], "Zn99": [5.31, 3.67, 3.74], "Zn100": [6.99, 3.27, 9.94], "Zn101": [7.03, 1.41, 4.76], "Zn102": [5.46, 1.4, 1.66], "Zn103": [10.04, 4.49, 7.8], "Zn104": [6.26, 5.5, 0.57], "Zr105": [3.76, 4.58, 8.67]}}, "gap_in_hse06_ev": 2.51, "gap_in_r2scan_ev": 1.28, "levels": [{"charges": "+1/0", "above_valence_edge_in_hse06_ev": 0.56, "below_conduction_edge_in_hse06_ev": 1.95, "above_valence_edge_in_r2scan_ev": -0.21, "notes_on_hse06": ["Here the spin changes on the atoms beside the Zr, and hardly on the Zr itself."]}, {"charges": "0/−1", "above_valence_edge_in_hse06_ev": null, "below_conduction_edge_in_hse06_ev": null, "notes_on_hse06": ["Here there is no value, as a carrier is spread over the cell at charge −1."]}], "vertical_levels": [{"from_charge": "+1", "to_charge": "0", "above_valence_edge_in_hse06_ev": 2.27, "below_conduction_edge_in_hse06_ev": 0.24}], "states_in_hse06": [{"charge": "+1", "unpaired_electrons": 1, "carriers": "on or beside the defect", "lowest_of_the_charges_tried_at_fermi_levels": "below 0.56 eV", "formation_energy_in_r2scan_ev": -5.16, "correction_included_in_hse06_ev": 0.13, "bonds_of_the_added_Zr": "O at 1.96, O at 2.02, O at 2.08, O at 2.17, O at 2.18, O at 2.23 Å", "atoms_with_most_spin": [{"atom": "O58", "spin": 0.67, "from_the_added_atom_angstrom": 2.2, "bonds": "Sn at 2.09, Zr at 2.18 Å"}, {"atom": "O8", "spin": 0.31, "from_the_added_atom_angstrom": 3.4, "bonds": "Zn at 1.92, Sn at 2.00, Zn at 2.03 Å"}], "other_minima": [{"uncorrected_energy_over_this_in_hse06_ev": 0.34, "unpaired_electrons": 1}], "unpaired_electrons_tried_in_either_method": [1], "starts": {"HSE06": 3, "r²SCAN": 15}, "largest_force_ev_per_angstrom": 0.026, "relaxed_positions_of_atoms_that_moved_over_0.15_angstrom": {"O8": [3.51, 7.76, 7.6], "O28": [3.08, 2.66, 7.78], "O39": [1.01, 3.96, 4.83], "O58": [4.62, 6.35, 9.1], "Zn87": [1.14, 9.69, 5.64], "Zn92": [0.35, 2.18, 4.99], "Zn96": [4.77, 6.81, 6.5], "Zn97": [2.87, 4.41, 5.27], "Zr105": [3.6, 4.48, 8.63]}}, {"charge": "0", "unpaired_electrons": 0, "lowest_of_the_charges_tried_at_fermi_levels": "above 0.56 eV", "formation_energy_in_r2scan_ev": -5.38, "bonds_of_the_added_Zr": "O at 1.97, O at 1.98, O at 2.02, O at 2.15, O at 2.27, O at 2.29 Å", "unpaired_electrons_tried_in_either_method": [0], "starts": {"HSE06": 2, "r²SCAN": 7}, "largest_force_ev_per_angstrom": 0.011, "relaxed_positions_of_atoms_that_moved_over_0.15_angstrom": {"O58": [4.72, 6.3, 9.05]}}, {"charge": "−1", "unpaired_electrons": 1, "carriers": "some spread over the cell", "bonds_of_the_added_Zr": "O at 1.97, O at 1.97, O at 2.02, O at 2.15, O at 2.26, O at 2.28 Å", "atoms_with_most_spin": [{"atom": "Sn69", "spin": 0.03, "from_the_added_atom_angstrom": 6.6, "bonds": "O at 2.00, O at 2.01, O at 2.02, O at 2.03, O at 2.08 Å"}], "unpaired_electrons_tried_in_either_method": [1], "starts": {"HSE06": 2, "r²SCAN": 7}, "largest_force_ev_per_angstrom": 0.005, "relaxed_positions_of_atoms_that_moved_over_0.15_angstrom": {"O58": [4.72, 6.29, 9.06]}}]}